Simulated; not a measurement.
{"material": "amorphous SiO₂/largely crystalline HfO₂ with an oxide layer of 75% Gd and 25% Th", "family": "dipole layers between amorphous silica and largely crystalline hafnia", "design": {"dopant": "Gd", "codopant": "Th", "share": 25}, "added_cations_1e14_per_cm2": {"Gd": 5.44, "Th": 1.81}, "method": "Learned potentials made this structure. NEP89 quenched the two films, and PET-MAD relaxed them, and then, with every mass set to 25 u, melted the middle of the stack at 5000 K, held it at 3200 K for 4.5 ps, cooled it to 1400 K in 9 ps and then to 100 K, and relaxed it. r²SCAN in VASP at 420 eV (PAW, Γ point, dipole correction) then relaxed it for up to 12 steps, towards 0.12 eV/Å. Atoms tagged 0 stayed where the potentials put them, and those tagged 2 moved as one body. A threshold shift is the vacuum step of a blank, which is the same stack with a layer of HfO₂, less this stack's. The learned potential is poor for open 4f shells, so it melted Y in place of Gd, and only the DFT relaxation tells the two apart. There Gd is trivalent, with its 4f electrons held in the core, so their levels are left out of the gap. Our DFT code has no PAW file of Eu, Gd or Yb with 4f in the core, so VASP calculated these cells. The undoped ones are our DFT code's.", "check_against_measurements": "This method missed its check: for six elements, differences between mean shifts were 0.32 V off, where 0.25 was allowed and predicting no change gives 0.44. That supports a large change's direction, and not its size. The other quantities are unchecked. Measured with Gd alone, in other stacks: about −0.35 V from a cap of unknown dose, though +0.11 V without the gate's silicon overlayer (Caraveo-Frescas et al., Applied Physics Letters, 2012). No measured shift was compared for Th.", "limits": "There is no silicon channel, gate metal or fixed charge, and the layer was put at the interface by hand. The potentials have no explicit long-range electrostatics. PET-MAD's energies favour large dipoles more than r²SCAN's do, so it probably exaggerates differences between layers. The slab's free faces can set its gap. The melt's height is fixed by an assumed volume for each oxide, which the added thickness mostly repeats.", "note": "This is one small glass. Its step scatters from glass to glass by 0.6 to 1.2 V, depending on the layer, so only the mean of many is a prediction. A state's shares are of its weight inside VASP's PAW spheres, and another division would give other shares.", "zero_of_the_shifts": "The blank only adds HfO₂ to HfO₂, which should shift nothing, yet its vacuum step lies 0.26 ± 0.05 V from that of the stack with no layer, for an unknown cause. So the zero of these shifts is unsure by about that much, and those from the blank were mostly more negative than the measured ones.", "threshold_shift_of_all_cells_V": {"mean": -0.355, "standard_error": 0.073, "cells": 128, "mean_from_the_stack_with_no_layer": -0.09}, "r2SCAN": {"vacuum_step_hafnia_less_silica_eV": -1.206, "slab_gap_eV": 4.255, "highest_filled_state_shares": {"O": 0.96, "Si": 0.0, "Hf": 0.04, "Th": 0.0, "Gd": 0.0}, "lowest_empty_state_shares": {"O": 0.14, "Si": 0.01, "Hf": 0.81, "Th": 0.01, "Gd": 0.04}, "threshold_shift_V": -0.208, "largest_force_left_eV_per_angstrom": 0.233, "dopants": {"Gd": {"effective_coordination_number": 5.13, "oxygen_bond_angstrom": 2.277, "share_of_its_oxygens_on_Si": 0.58, "share_of_its_oxygens_on_Hf": 0.54}, "Th": {"effective_coordination_number": 4.47, "oxygen_bond_angstrom": 2.227, "share_of_its_oxygens_on_Si": 0.67, "share_of_its_oxygens_on_Hf": 0.11}}, "Si_O_Si_bridges": 37, "oxygens_on_one_Si": 22, "O_O_bonds": 0}, "structure_from_the_learned_potentials": {"cell_angstrom": [10.5, 10.5, 29.0], "elements": "O O O O O Si Si O Si Si Si O Si Si O O O Si O Si Si O O Si Si Si O O O O O Si O O O O O O O O Si O O O Si O O O O O O O O Si O O O Si Si O Si Si Si O Si O Si O O O O O Hf O O O Hf O Hf O O O O O O O Hf O O O Hf Hf O O O O Hf O O O O O O Hf Hf O Hf O Hf O O Hf O O Hf Hf O O Hf O Hf O Hf O Hf O Hf O O Hf O Hf O O Hf O O O O O O O Hf Hf Th O O Gd O O O Gd O Th O Gd O Gd O O O O Gd O Gd", "tags": "101011000000111100101101001100010011001110100001010111001011010010110110211222221212112212212221212111111112222111222112211211122212121221211211111111111111111111111", "positions_angstrom": [[1.481, 4.912, 12.35], [6.463, 9.793, 5.142], [7.225, 3.809, 11.625], [7.145, 3.904, 5.523], [3.016, 8.985, 16.243], [9.287, 0.942, 8.876], [5.062, 9.721, 5.98], [4.737, 3.018, 6.066], [2.286, 0.317, 6.06], [1.471, 7.931, 7.329], [6.609, 5.971, 8.415], [3.157, 4.156, 7.796], [9.882, 9.891, 11.364], [0.91, 3.845, 13.439], [1.344, 8.079, 8.914], [4.532, 2.153, 11.403], [5.326, 6.929, 8.041], [5.747, 4.28, 6.258], [0.732, 9.134, 11.763], [3.699, 2.698, 7.256], [2.717, 5.609, 11.541], [7.477, 2.52, 16.77], [3.79, 0.089, 5.424], [2.903, 9.752, 14.822], [8.681, 3.822, 6.091], [6.807, 9.943, 8.409], [9.951, 10.286, 9.782], [4.467, 4.618, 18.147], [4.597, 8.189, 5.87], [6.177, 4.528, 7.808], [0.676, 4.201, 8.435], [3.8, 1.848, 9.995], [8.748, 3.639, 7.711], [8.982, 10.395, 5.203], [9.788, 3.876, 13.505], [6.818, 5.932, 10.01], [1.889, 9.407, 6.771], [8.011, 6.479, 7.694], [9.649, 2.32, 9.666], [7.66, 0.791, 8.807], [2.158, 4.168, 9.056], [4.516, 2.015, 8.475], [1.483, 2.366, 13.213], [9.978, 0.842, 7.419], [9.97, 1.032, 5.803], [5.452, 10.163, 7.519], [8.366, 7.775, 5.38], [2.468, 2.841, 9.931], [2.732, 6.909, 7.076], [6.037, 8.53, 12.346], [0.962, 0.732, 5.196], [4.869, 7.824, 18.118], [3.301, 0.31, 10.066], [1.913, 5.863, 15.324], [9.45, 2.54, 5.444], [2.49, 1.681, 6.933], [9.183, 4.845, 10.123], [7.912, 9.303, 5.721], [7.037, 9.322, 11.357], [6.525, 9.165, 9.797], [9.066, 6.73, 6.435], [7.85, 5.18, 11.062], [4.341, 6.862, 6.731], [4.889, 5.607, 5.826], [2.883, 5.022, 18.158], [9.337, 5.275, 5.753], [9.695, 3.81, 9.005], [6.942, 0.357, 11.893], [0.046, 7.358, 6.765], [2.413, 5.473, 9.966], [4.162, 5.057, 12.006], [7.828, 9.237, 7.355], [9.585, 9.372, 22.318], [8.232, 0.652, 18.415], [8.598, 8.908, 11.527], [0.198, 0.622, 22.039], [6.916, 7.622, 23.409], [5.765, 2.372, 23.848], [4.325, 2.37, 22.329], [2.957, 9.363, 23.791], [7.018, 2.475, 19.952], [0.513, 5.872, 23.854], [2.135, 5.739, 19.448], [5.765, 5.875, 23.848], [3.406, 0.81, 14.879], [9.938, 2.536, 20.103], [6.917, 4.122, 23.414], [2.956, 5.867, 23.802], [4.54, 9.44, 20.172], [0.198, 4.12, 22.042], [9.582, 2.372, 22.321], [0.913, 7.528, 19.889], [2.92, 0.62, 21.843], [5.445, 4.12, 22.032], [2.956, 2.362, 23.807], [1.968, 8.623, 18.665], [9.584, 5.872, 22.317], [3.78, 9.065, 13.665], [0.513, 2.369, 23.858], [7.215, 4.547, 18.529], [4.579, 2.36, 20.206], [2.378, 5.897, 16.891], [10.073, 9.114, 20.162], [3.8, 9.551, 18.139], [7.865, 0.542, 16.232], [10.18, 7.389, 18.169], [8.692, 9.134, 18.779], [5.446, 7.618, 22.023], [4.328, 5.868, 22.328], [2.923, 7.608, 21.843], [8.204, 2.376, 23.786], [8.739, 5.878, 17.972], [1.25, 9.714, 14.601], [5.124, 5.907, 20.328], [1.665, 7.617, 23.428], [1.663, 4.117, 23.434], [8.173, 4.122, 21.829], [9.254, 9.516, 16.794], [0.35, 0.963, 14.176], [8.173, 0.626, 21.829], [6.914, 0.623, 23.412], [8.922, 1.127, 14.658], [8.44, 2.68, 18.617], [8.204, 9.373, 23.779], [2.611, 2.17, 16.566], [0.814, 1.739, 15.914], [6.044, 0.656, 19.853], [2.92, 4.11, 21.85], [0.514, 9.37, 23.855], [4.33, 9.368, 22.32], [7.601, 7.354, 18.718], [1.665, 0.618, 23.43], [4.162, 3.252, 15.755], [0.201, 7.623, 22.034], [5.611, 4.026, 19.822], [5.765, 9.372, 23.842], [8.205, 5.876, 23.781], [7.087, 9.414, 20.007], [8.175, 7.62, 21.826], [0.515, 6.746, 15.234], [10.098, 5.817, 20.192], [5.443, 0.622, 22.027], [0.62, 4.098, 19.753], [5.835, 7.74, 19.759], [4.533, 3.319, 13.404], [2.974, 7.174, 11.817], [2.8, 0.775, 17.814], [0.801, 8.55, 16.628], [1.481, 4.333, 14.911], [8.216, 6.145, 12.303], [9.873, 4.182, 18.146], [4.788, 6.905, 13.289], [5.451, 0.29, 18.061], [2.475, 8.902, 10.512], [6.521, 10.012, 15.365], [6.073, 4.26, 16.339], [8.12, 5.689, 16.128], [8.056, 2.138, 12.636], [2.062, 3.58, 18.191], [5.783, 5.081, 14.32], [3.131, 6.323, 14.453], [9.819, 0.723, 12.289], [9.089, 5.856, 14.177], [6.25, 2.11, 13.9], [5.514, 10.495, 13.609]]}, "structure_after_r2SCAN": {"cell_angstrom": [10.5, 10.5, 29.0], "elements": "O O O O O Si Si O Si Si Si O Si Si O O O Si O Si Si O O Si Si Si O O O O O Si O O O O O O O O Si O O O Si O O O O O O O O Si O O O Si Si O Si Si Si O Si O Si O O O O O Hf O O O Hf O Hf O O O O O O O Hf O O O Hf Hf O O O O Hf O O O O O O Hf Hf O Hf O Hf O O Hf O O Hf Hf O O Hf O Hf O Hf O Hf O Hf O O Hf O Hf O O Hf O O O O O O O Hf Hf Th O O Gd O O O Gd O Th O Gd O Gd O O O O Gd O Gd", "tags": "101011000000111100101101001100010011001110100001010111001011010010110110211222221212112212212221212111111112222111222112211211122212121221211211111111111111111111111", "positions_angstrom": [[1.409, 4.859, 12.235], [6.463, 9.793, 5.142], [7.21, 3.707, 11.507], [7.145, 3.904, 5.523], [3.134, 8.742, 16.111], [9.275, 0.93, 8.863], [5.062, 9.721, 5.98], [4.737, 3.018, 6.066], [2.286, 0.317, 6.06], [1.471, 7.931, 7.329], [6.609, 5.971, 8.415], [3.157, 4.156, 7.796], [9.981, 9.778, 11.247], [0.946, 3.713, 13.3], [1.393, 8.092, 8.92], [4.528, 1.95, 11.38], [5.326, 6.929, 8.041], [5.747, 4.28, 6.258], [0.885, 9.102, 11.629], [3.699, 2.698, 7.256], [2.721, 5.505, 11.513], [7.602, 2.331, 16.67], [3.79, 0.089, 5.424], [2.971, 9.561, 14.721], [8.681, 3.822, 6.091], [6.807, 9.943, 8.409], [9.925, 10.221, 9.694], [4.452, 4.384, 18.124], [4.597, 8.189, 5.87], [6.177, 4.528, 7.808], [0.676, 4.201, 8.435], [3.769, 1.783, 9.963], [8.748, 3.639, 7.711], [8.982, 10.395, 5.203], [9.824, 3.678, 13.39], [6.806, 5.918, 10.013], [1.889, 9.407, 6.771], [8.011, 6.479, 7.694], [9.65, 2.302, 9.665], [7.642, 0.797, 8.81], [2.159, 4.16, 9.045], [4.516, 2.015, 8.475], [1.601, 2.267, 13.044], [9.978, 0.842, 7.419], [9.97, 1.032, 5.803], [5.452, 10.163, 7.519], [8.366, 7.775, 5.38], [2.488, 2.85, 9.944], [2.732, 6.909, 7.076], [6.166, 8.344, 12.291], [0.962, 0.732, 5.196], [4.899, 7.641, 18.031], [3.201, 0.268, 9.927], [1.981, 5.72, 15.249], [9.45, 2.54, 5.444], [2.49, 1.681, 6.933], [9.184, 4.841, 10.118], [7.912, 9.303, 5.721], [7.157, 9.15, 11.307], [6.565, 9.094, 9.763], [9.066, 6.73, 6.435], [7.827, 5.107, 11.038], [4.341, 6.862, 6.731], [4.889, 5.607, 5.826], [2.861, 4.752, 18.099], [9.337, 5.275, 5.753], [9.694, 3.799, 9.006], [7.069, 0.175, 11.864], [0.046, 7.358, 6.765], [2.448, 5.48, 9.925], [4.098, 4.818, 11.997], [7.828, 9.237, 7.355], [9.548, 9.153, 22.218], [8.268, 0.449, 18.282], [8.73, 8.739, 11.425], [0.161, 0.403, 21.939], [6.88, 7.402, 23.31], [5.729, 2.153, 23.749], [4.289, 2.151, 22.229], [2.92, 9.144, 23.691], [6.973, 2.22, 19.838], [0.476, 5.653, 23.755], [2.079, 5.475, 19.372], [5.729, 5.656, 23.749], [3.458, 0.629, 14.817], [9.901, 2.32, 20.041], [6.881, 3.903, 23.315], [2.919, 5.648, 23.703], [4.515, 9.212, 20.092], [0.162, 3.901, 21.942], [9.546, 2.153, 22.221], [0.862, 7.288, 19.802], [2.883, 0.401, 21.744], [5.409, 3.901, 21.933], [2.92, 2.143, 23.708], [2.012, 8.312, 18.622], [9.547, 5.653, 22.218], [3.848, 8.924, 13.532], [0.477, 2.15, 23.758], [7.238, 4.323, 18.495], [4.546, 2.168, 20.141], [2.364, 5.623, 16.834], [10.032, 8.885, 20.067], [3.77, 9.309, 18.061], [8.05, 0.379, 16.116], [10.174, 7.178, 18.086], [8.681, 8.93, 18.663], [5.41, 7.399, 21.923], [4.292, 5.649, 22.228], [2.886, 7.389, 21.743], [8.168, 2.157, 23.687], [8.745, 5.657, 17.949], [1.318, 9.585, 14.522], [5.143, 5.701, 20.246], [1.629, 7.398, 23.328], [1.627, 3.898, 23.334], [8.137, 3.903, 21.73], [9.337, 9.343, 16.714], [0.462, 0.822, 13.996], [8.136, 0.407, 21.73], [6.877, 0.404, 23.312], [9.054, 0.938, 14.523], [8.433, 2.454, 18.556], [8.168, 9.154, 23.679], [2.601, 1.886, 16.525], [0.87, 1.714, 15.687], [5.942, 0.456, 19.782], [2.884, 3.891, 21.75], [0.478, 9.151, 23.756], [4.294, 9.149, 22.221], [7.602, 7.146, 18.643], [1.629, 0.399, 23.33], [4.127, 3.018, 15.759], [0.165, 7.404, 21.934], [5.615, 3.818, 19.758], [5.729, 9.153, 23.742], [8.169, 5.657, 23.682], [7.049, 9.252, 19.826], [8.139, 7.401, 21.727], [0.608, 6.635, 15.146], [10.052, 5.581, 20.102], [5.407, 0.403, 21.927], [0.598, 3.86, 19.675], [5.848, 7.539, 19.672], [4.465, 3.069, 13.401], [3.076, 7.041, 11.832], [2.472, 0.32, 17.601], [0.877, 8.423, 16.592], [1.537, 4.227, 14.743], [8.132, 6.018, 12.342], [9.88, 3.946, 18.071], [4.933, 6.654, 13.232], [5.225, 0.227, 18.022], [2.682, 8.768, 10.477], [6.672, 9.797, 15.386], [6.093, 3.982, 16.268], [8.161, 5.501, 16.095], [8.087, 2.041, 12.522], [2.068, 3.29, 18.144], [5.763, 4.796, 14.266], [3.236, 6.209, 14.449], [9.899, 0.61, 12.176], [9.165, 5.681, 14.163], [6.29, 1.937, 13.868], [5.65, 10.28, 13.608]]}, "run_times": ["melt and quench of 2 cells with the learned potential PET-MAD, 64 runs (165 atoms): 2,091 to 6,829 s each on 4 vCPUs (AMD EPYC, Intel Xeon).", "r²SCAN relaxation in VASP, 128 runs (165 atoms): 1,042 to 4,880 s each on 16 vCPUs (AMD EPYC, Intel Xeon).", "HSE06 single point in VASP, 4 runs (165 atoms): 1,781 to 2,546 s each on 16 vCPUs (AMD EPYC)."]}